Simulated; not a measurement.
{"formula": "KPrP4O12", "space_group": "P2_1", "property": "elastic stiffness", "method": {"name": "r²SCAN, from the stresses under strains of about 1% with the atoms relaxed, at 0 K", "program": "our DFT code", "known_error": "In our tests of r²SCAN on semiconductors and insulators without moments, the bulk modulus was typically 6% from the measured one (167 crystals), and the shear modulus 4%, mostly too high (57)."}, "notes": ["The constants are the independent ones, in Voigt's notation, with x along a and y in the plane of a and b.", "The first three moduli are a polycrystal's, as Hill's means of Reuss's and Voigt's bounds, and they give the sound speeds and the Debye temperature. The hydrostatic bulk modulus is a single crystal's, in the limit of zero pressure. The minimum conductivity is Cahill's estimate of what vibrations alone would carry in the same solid fully disordered, at high temperature, and isn't the crystal's.", "An elastically stable crystal can still have unstable vibrations.", "With 4f held in the core, any softening from those electrons' order or their response to a strain is left out. In our tests on 19 such crystals of trivalent lanthanides, eight of them elements, the bulk modulus was typically 4% from the measured one.", "The remaining notes are on the crystal's structure and ground state.", "Pr is calculated as trivalent, with its 4f electrons held in the core, so their moment and levels are left out. Its PAW file is pslibrary's, regenerated with an added f projector that was set by agreement with VASP.", "Pr's filled 4f level can really lie above the anions' bands, and narrow the gap greatly.", "The gap in r²SCAN is usually too narrow, unless a real 4f level lies inside it."], "values": {"bulk_modulus_GPa": 46.7, "shear_modulus_GPa": 35.4, "young_modulus_GPa": 84.9, "poisson_ratio": 0.2, "elastically_stable": true, "elastic_constants_GPa": {"C11": 84.0, "C12": 15.8, "C13": 35.2, "C22": 89.8, "C23": 27.9, "C33": 96.8, "C44": 28.6, "C55": 50.5, "C66": 40.3, "C15": -6.9, "C25": -10.1, "C35": -0.3, "C46": -3.1}, "density_g_per_cm3": 3.28, "hydrostatic_bulk_modulus_GPa": 45.9, "bulk_modulus_bounds_GPa": [45.9, 47.6], "shear_modulus_bounds_GPa": [34.2, 36.7], "universal_anisotropy_index": 0.39, "bulk_over_shear_modulus": 1.32, "young_moduli_along_x_y_z_GPa": [70.1, 79.5, 76.4], "linear_compressibilities_along_x_y_z_per_TPa": [8.54, 8.47, 4.79], "longitudinal_sound_speed_km_per_s": 5.35, "transverse_sound_speed_km_per_s": 3.29, "mean_sound_speed_km_per_s": 3.63, "debye_temperature_K": 449, "minimum_lattice_thermal_conductivity_W_per_m_K": 1.1}, "structure": {"cell": {"a": 7.317, "b": 8.514, "c": 8.06, "beta": 92.02}, "sites": [["K", "2a", 0.2301, -0.0111, 0.2797], ["Pr", "2a", 0.2654, 0.3043, 0.7573], ["P", "2a", 0.0664, 0.9275, 0.9001], ["P", "2a", 0.1223, 0.5577, 0.3965], ["P", "2a", 0.3972, 0.7268, 0.8946], ["P", "2a", 0.4983, 0.9521, 0.6196], ["O", "2a", 0.039, 0.7113, 0.3495], ["O", "2a", 0.0442, 0.423, 0.2742], ["O", "2a", 0.0621, 0.3956, 0.9646], ["O", "2a", 0.1097, 0.5, 0.5697], ["O", "2a", 0.1848, 0.0681, 0.9253], ["O", "2a", 0.1869, 0.7737, 0.8698], ["O", "2a", 0.3304, 0.0512, 0.612], ["O", "2a", 0.3312, 0.5653, 0.3456], ["O", "2a", 0.417, 0.5674, 0.822], ["O", "2a", 0.4592, 0.7567, 0.0699], ["O", "2a", 0.4707, 0.3505, 0.5273], ["O", "2a", 0.4916, 0.3501, 0.2145]], "relaxed_in": "r²SCAN", "starting_structure": "a measured one from the Crystallography Open Database"}, "ground_state": {"method": "r²SCAN", "program": "our DFT code", "energy_above_hull_meV_per_atom": 0, "magnetic_order_without_4f_moments": "none"}, "run_times": {"this_property": ["Our DFT code, r²SCAN relaxation in a fixed cell for the elastic constants, 9 runs (36 atoms, 48 k-points): from 34 s (7 steps) to 3.0 min (8 steps) on 16 vCPUs, summing to 15 min."]}}